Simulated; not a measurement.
{"step": "SiFCH3* → CH3* + SiF*", "face": "Ru(0001)", "about": "Part of a network of reactions for the thermal atomic layer deposition of Ru on itself. The slab was cut from the crystal at rev-vdW-DF2's lattice (a = 2.711, c = 4.276 Å), and is 6.4 Å thick, with its lowest 50% of atoms held. In rev-vdW-DF2's tests of this slab with Cl, CO and an adatom, a finer k-mesh than the energies' moved an energy of adsorption by up to 0.01 eV (0.5%), a wider cell (where the site was the same) by 0.01 eV (0.6%), and more held layers by 0.07 eV (3.3%), where the percentages are of those energies' mean size.", "method": "Plane-wave PAW DFT in our DFT code. rev-vdW-DF2 made the structures and vibrations, from starts that learned potentials proposed, and r²SCAN+rVV10, optB88-vdW and RPBE are single points on those structures. optB88-vdW is close kin to rev-vdW-DF2, so their agreement shows little, and RPBE has no dispersion, so it binds large fragments too weakly. A star marks what is adsorbed. Each fragment is alone in its cell on a clean face, where a film that grows is crowded and rough. Energies are electronic, with no zero-point energy unless they say so. The slab is Ru64, with its lowest 32 atoms held, in a cell of 1.02 nm² by 22.5 Å, with a dipole correction. Its k-mesh is 2×2 shifted for structures and 3×3 shifted for energies, which are extrapolated from a Gaussian smearing of 0.2 eV. Each energy had a search for lower electronic states. rev-vdW-DF2's also tested for a magnet, and the other methods have spin only where it found one. Wavenumbers are with the slab held still, so by the reduced mass the stretch of a bond to one of its atoms is too low, by up to about half where that atom is much the lighter. Reactants and products are each at their lowest found, and apart, from runs that aren't among those timed here. Atoms count as bonded within 1.22 times the sum of their covalent radii plus 0.1 Å, and hollows of different stacking aren't told apart.", "search": "The learned potential PET-MAD began 18 scans and 40 guesses with the bonds half made, and refined the lowest, which it also tried at 24 other places. Another learned potential climbed from 32 copies of the lowest tops. DFT tried 2 of the lowest paths, and a lower one may exist. Moves between sites and conformers are taken to be faster than the step. One calculator jumped between all these structures, which is the likely cause of any warning on its trajectory's energy.", "known_errors": ["Against 15 barriers of small molecules on Ru, Rh, Ir and NiAl, derived from measurements (three are those of functionals that match molecular beams, one of them RPBE), the mean absolute error was 0.41 eV (46% of the mean size) in rev-vdW-DF2, 0.50 (55%) in r²SCAN+rVV10, 0.35 (39%) in optB88-vdW and 0.16 (18%) in RPBE. On average rev-vdW-DF2 put the 7 from the gas 0.56 eV (77%) too low, the 5 splittings on the surface 0.29 eV (31%) too low and the 3 recombinations 0.28 eV (22%) too high. In rev-vdW-DF2, 29 differences between them of over 0.2 eV (0.87 on average) were 58% off, and 86% had the right sign. So rev-vdW-DF2 missed our pass mark (0.2 eV and 25%, with differences under 50% off and 85% right in sign). RPBE met it. Trends between faces are barely tested. No measured case had a halogen, a precursor or a large ligand, or was on Mo or a silicide.", "A random 162 steps were searched again on PET-MAD alone, about three times as hard and from another seed. In rev-vdW-DF2 its top was over 0.1 eV lower (about 14% of a typical barrier) in 24, and that much higher in 11. Only 10 of the lower ones were converged saddles that lead to the products, and those were at most 0.5 eV lower.", "As a test of the program alone, VASP made r²SCAN+rVV10 single points on the same structures for 1099 steps of smaller fragments without spin. Its barriers differed from our DFT code's by a mean 0.004 eV (0.6% of their mean size), and by at most 0.03."], "outcome": "The top is a saddle that was converged on DFT's forces, with a negative curvature along its mode. DFT relaxations from its two sides gave the structures before and after it. Those could stop at 0.05 eV/Å, so either may be a shelf and no true minimum.", "top_above_the_reactants_eV": {"rev-vdW-DF2": 0.25, "r²SCAN+rVV10": 0.21, "optB88-vdW": 0.33, "RPBE": 0.44, "range": "0.23 eV, 75% of their mean size (0.12 eV without RPBE)"}, "reaction_energy_eV": {"rev-vdW-DF2": -0.48, "r²SCAN+rVV10": -0.54, "optB88-vdW": -0.31, "RPBE": -0.16, "range": "0.38 eV, 102% of their mean size (0.23 eV without RPBE)", "signs": "agree"}, "rates": {"about": "By transition-state theory, at kT/h over the highest in free energy of the top and the two sides, with no tunnelling, diffusion or count of equivalent paths. Where two fragments meet, a constant is per site, and is to be multiplied by both coverages. The adsorbate's atoms vibrate harmonically on a rigid slab, with imaginary modes and those under 50 cm⁻¹ raised to that, which understates the entropy of what is loosely bound.", "°C": [200, 300, 400], "forward": {"rev-vdW-DF2_zero_point_change_to_the_top_eV": -0.03, "rev-vdW-DF2_prefactor_over_the_top_at_300_°C_per_s": "1.2e+12", "log10_rate_constant_per_s": {"rev-vdW-DF2": [9.7, 10.1, 10.4], "r²SCAN+rVV10": [10.2, 10.5, 10.8], "optB88-vdW": [8.8, 9.4, 9.8], "RPBE": [7.6, 8.4, 9.0], "range": [2.6, 2.1, 1.8], "range_without_RPBE": [1.4, 1.1, 1.0]}}, "backward": {"rev-vdW-DF2_zero_point_change_to_the_top_eV": 0.04, "rev-vdW-DF2_prefactor_over_the_top_at_300_°C_per_s": "9.4e+12", "log10_rate_constant_per_s": {"rev-vdW-DF2": [4.7, 6.2, 7.2], "r²SCAN+rVV10": [4.5, 6.0, 7.1], "optB88-vdW": [5.6, 6.9, 7.8], "RPBE": [6.1, 7.3, 8.1], "range": [1.6, 1.3, 1.0], "range_without_RPBE": [1.1, 0.9, 0.7]}}}, "in_rev-vdW-DF2": {"apart": {"SiFCH3*": "Si to 3 Ru", "CH3*": "C to 3 Ru", "SiF*": "Si to 3 Ru"}, "along_the_path": {"before": {"eV_against_the_top_on_the_structures_mesh": -0.26, "parting_C1–Si5_Å": 1.9, "bonded": "Si to 3 Ru"}, "top": {"eV_against_the_top_on_the_structures_mesh": 0.0, "parting_C1–Si5_Å": 2.29, "bonded": "C to 1 Ru; Si to 3 Ru"}, "after": {"eV_against_the_top_on_the_structures_mesh": -0.59, "parting_C1–Si5_Å": 3.31, "bonded": "C to 3 Ru; H to 1 Ru (×2); Si to 3 Ru"}}, "at_the_top": {"bonds_to_the_slab_Å": {"C1–Ru(s)": [2.29], "Si5–Ru(s)": [2.35, 2.35, 2.39]}, "own_bonds_Å": {"C1–H2": 1.1, "C1–H3": 1.1, "C1–H4": 1.11, "C1–Si5": 2.29, "Si5–F6": 1.61}, "bader_charge_e": 0.28, "bader_charges_e": {"C1": -0.4, "H2": 0.04, "H3": 0.04, "H4": 0.03, "Si5": 1.44, "F6": -0.86}, "work_function_eV": {"clean": 5.3, "with_it": 5.24}, "d_band_centre_of_the_bonded_atoms_when_clean_eV": -1.46, "largest_move_of_a_slab_atom_Å": 0.14, "wavenumbers_cm-1": "162i 66 103 155 195 225 229 306 373 579 730 855 1176 1377 1379 2835 2952 3019", "structure_Å": "C1 0.00 0.00 2.35; H2 0.90 -0.19 2.96; H3 -0.90 -0.19 2.95; H4 0.00 1.09 2.15; Si5 0.01 -2.21 1.75; F6 0.01 -2.55 3.32; Ru(s) 0.01 -0.47 0.12; Ru(s) 1.45 -2.92 0.04; Ru(s) -1.44 -2.93 0.04"}}, "run_times": ["a search for a fragment's poses with the learned potential PET-MAD (70 atoms): 411 s on 16 vCPUs (AMD EPYC).", "a search for a step's saddles with the learned potential PET-MAD (70 atoms): 662 s on 16 vCPUs (Intel Xeon).", "rev-vdW-DF2 search for a saddle and its ends in our DFT code, with the learned potential PET-MAD choosing the steps (70 atoms): 999 s on 16 vCPUs (Intel Xeon).", "rev-vdW-DF2 relaxation of a slab in our DFT code (64 atoms): 29 s on 16 vCPUs (AMD EPYC).", "rev-vdW-DF2 single point on a slab in our DFT code, with a search for lower electronic states, 3 runs (64 to 70 atoms): 16 to 736 s each on 16 vCPUs (AMD EPYC, Intel Xeon).", "r²SCAN+rVV10 single point on a slab in our DFT code, with a search for lower electronic states, 2 runs (64 to 70 atoms): 130 to 476 s each on 16 vCPUs (AMD EPYC, Intel Xeon).", "optB88-vdW single point on a slab in our DFT code, with a search for lower electronic states, 2 runs (64 to 70 atoms): 32 to 114 s each on 16 vCPUs (AMD EPYC, Intel Xeon).", "RPBE single point on a slab in our DFT code, with a search for lower electronic states, 2 runs (64 to 70 atoms): 24 to 39 s each on 16 vCPUs (AMD EPYC).", "searches for saddles and their ends with a learned potential, and not DFT (70 atoms): 14 s on one shared H100.", "rev-vdW-DF2 force constants of an adsorbate by finite differences in our DFT code (70 atoms): 404 s on 16 vCPUs (AMD EPYC)."]}